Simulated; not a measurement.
{"series": "Knocking atoms off bare Cu(111), then modified (added F: 6 in the cell, or 9.1 per nm²), along the normal", "what_changes": "the kicked atoms", "about": "These values are gathered from the members' own records, and the series may have further members that aren't given here. A pair of members is compared in the methods that have both. The methods disagree on it if two put it in opposite orders, each by more than any stated margin, and it's otherwise too close to tell if one is within that margin. Signs are counted likewise. A percentage is null where the mean size is within the margin. Agreement between methods doesn't show that they're right.", "quantities": [{"quantity": "the least kick that takes it off, in eV", "methods_and_checks": ["Molecular dynamics in r²SCAN in VASP, on few k-points, with each threshold found to within 3%. Where surfaces are compared, each has one site, chosen for its few bonds to the host, and beside a foreign atom if any is. It needn't be the easiest site. A group's atoms all get the same velocity, and the threshold for a recoil of just one of them could be quite different. A sample was searched again in other functionals. Three thresholds in r²SCAN were checked against electron-beam damage. A threshold's largest part is the energy to free an atom, which was checked by 24 elements' cohesive energies, without zero-point or spin–orbit terms. In r²SCAN those are a mean of 0.36 eV (6%) off, and the differences between elements 0.51 eV (25%), of which 94% have the right sign. The three thresholds meet the marks that were set beforehand, but those differences miss theirs, of 20%, so a comparison between elemental solids is rough."], "members": [{"member": "Cu from atom 38, with 11 bonds to Cu and F", "note": "It probably has to squeeze past another atom. Its own record lists doubts.", "r²SCAN": 5.82}, {"member": "CuF from atom 38, with 12 bonds to Cu and F", "note": "It probably has to squeeze past another atom. Its own record lists doubts.", "r²SCAN": 5.96}, {"member": "F from atom 44, with 3 bonds to Cu", "r²SCAN": 3.97}]}, {"quantity": "the frozen removal energy, in eV", "methods_and_checks": ["In VASP, on few k-points. The energy to take the kicked atoms far away with every atom frozen, theirs and the slab's, as single points on the r²SCAN structure. The slab and the free atoms are each neutral, and each the lowest that a few starting spins led to. The other methods start from r²SCAN's electronic states, and only rVV10 has long-range dispersion. Nothing relaxes, so it's more than a desorption energy. It can't be measured."], "members": [{"member": "Cu from atom 38, with 11 bonds to Cu and F", "note": "Its own record lists doubts.", "r²SCAN": 4.62, "r²SCAN+rVV10": 4.9, "PBEsol": 4.8, "RPBE": 3.21}, {"member": "CuF from atom 38, with 12 bonds to Cu and F", "note": "Its own record lists doubts.", "r²SCAN": 4.9, "r²SCAN+rVV10": 5.26, "PBEsol": 4.97, "RPBE": 3.07}, {"member": "F from atom 44, with 3 bonds to Cu", "r²SCAN": 3.77, "r²SCAN+rVV10": 3.86, "PBEsol": 4.03, "RPBE": 3.3}], "agreement": {"margin": 0.1, "all methods": {"on_each_member's_sign": {"agree": 3, "disagree": 0}, "on_each_pair's_order": {"agree": 0, "disagree": 2, "too_close_to_tell": 1}}, "r²SCAN+rVV10 against r²SCAN": {"on_each_member's_sign": {"agree": 3, "disagree": 0}, "on_each_pair's_order": {"agree": 3, "disagree": 0}, "mean_difference": 0.243, "mean_absolute_difference_as_percent_of_the_mean_size": 5.5, "mean_absolute_difference_in_changes_between_members_as_percent_of_their_mean_size": 23.9}, "PBEsol against r²SCAN": {"on_each_member's_sign": {"agree": 3, "disagree": 0}, "on_each_pair's_order": {"agree": 3, "disagree": 0}, "mean_difference": 0.17, "mean_absolute_difference_as_percent_of_the_mean_size": 3.8, "mean_absolute_difference_in_changes_between_members_as_percent_of_their_mean_size": 16.8}, "RPBE against r²SCAN": {"on_each_member's_sign": {"agree": 3, "disagree": 0}, "on_each_pair's_order": {"agree": 0, "disagree": 2, "too_close_to_tell": 1}, "mean_difference": -1.24, "mean_absolute_difference_as_percent_of_the_mean_size": 27.9, "mean_absolute_difference_in_changes_between_members_as_percent_of_their_mean_size": 120.4}}}]}